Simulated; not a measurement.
{"formula": "Rb3Cu2NiF9", "space_group": "C2", "property": "altermagnetism and spin splitting", "method": {"name": "r²SCAN+U (U = 3 eV on Cu and 2.4 eV on Ni)", "program": "dft", "known_error": "Its classing of a given order agreed with a second analysis for all 137 antiferromagnets in our tests, so it is as sure as the calculated order and structure."}, "notes": ["In the calculated order, spins are opposed in all of the Cu–Cu pairs at 4.01 Å and in all of the Cu–Ni pairs at 4.02 Å. The real crystal's pattern can be another.", "The remaining notes are on the crystal's structure and ground state.", "In our tests on five chlorides and bromides, the gap in r²SCAN with a U was up to 1.5 eV too narrow. We have tested no fluoride, whose gap may be several eV too narrow.", "r²SCAN+U can choose the wrong magnetic order, or give one to a crystal that really has none.", "Where Cu is beyond divalent, the gap and the moments can be false: r²SCAN with a U gave both to LaCuO₃, whose films are paramagnetic metals (Wang et al., arXiv:2504.07369, 2025).", "With a U, an order of the d orbitals can distort a crystal far more than it really does."], "structure": {"cell": {"a": 9.929, "b": 5.861, "c": 7.121, "beta": 91.75}, "sites": [["Rb", "2a", 0, 0, 0], ["Rb", "4c", 0.1679, 0.5136, 0.6685], ["Cu", "4c", 0.1634, 0.5044, 0.172], ["Ni", "2b", 0, 0.0186, 0.5], ["F", "2a", 0, 0.4908, 0], ["F", "4c", 0.0775, 0.7813, 0.3399], ["F", "4c", 0.0843, 0.2731, 0.3309], ["F", "4c", 0.1707, 0.0153, 0.6645], ["F", "4c", 0.2412, 0.7221, 0.0128]], "relaxed_in": "r²SCAN+U (U = 3 eV on Cu and 2.4 eV on Ni)", "starting_structure": "a calculated one from the Alexandria database"}, "values": {"is_altermagnet": false, "largest_spin_moment_within_a_sphere_μB": 1.72}, "ground_state": {"method": "r²SCAN+U", "program": "dft", "energy_above_hull_meV_per_atom": 13, "magnetic_order": "antiferromagnetic"}, "notes_on_the_results": {"notes": ["It isn't an altermagnet, since a translation takes one spin's atoms to the other's, which makes the two spins' bands the same at every k-point. None of the orders that were searched is one.", "The remaining notes are on the crystal's structure and ground state.", "The crystal's relaxation began in space group P-3m1 with 15 atoms in the primitive cell, and didn't keep that symmetry."]}}